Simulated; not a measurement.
{"formula": "Li2Ba2TcO6", "space_group": "R-3m", "property": "band gap", "method": {"name": "HSE06, without phonons or spin–orbit coupling", "program": "dft", "known_error": "In our one test on a magnet of a 4d or 5d metal HSE06's gap was about 2 eV wider than the measured one, and in 44 magnetic insulators of 3d metals it missed by 0.7 eV on average."}, "notes": ["The least direct gap is taken within one spin.", "HSE06's band edges were sought on its k-mesh, at points where the ground state's bands lie at or near their edges, and where its own levels pointed to a narrower gap. So a place that symmetry doesn't fix is usually taken from those bands, and is only rough.", "An atomic sphere holds only a third to three quarters of a 4d or 5d ion's spin.", "Coordinates of k are in the reciprocal axes of the conventional cell.", "The remaining notes are on the crystal's structure and ground state.", "Without a U, r²SCAN can turn an insulating oxide or halide with moments into a metal.", "r²SCAN can give a metal moments that are too large, or that the real one lacks, and can choose the wrong order."], "caution": "Some of these results are doubtful; see the notes after them.", "values": {"band_gap_eV": 1.37, "gap_type": "indirect", "valence_top_at": "near k = (0.28, 0.28, 0)", "conduction_bottom_at": "zone-boundary point k = (0, 0.5, 1)", "least_direct_gap_eV": 1.46, "least_direct_gap_at": "near k = (0, 0.46, 0.01)", "sizes_of_the_largest_moments_within_atomic_spheres_μB": {"Tc": 0.55}}, "structure": {"cell": {"a": 5.751, "c": 15.136}, "sites": [["Li", "6c", 0, 0, 0.4261], ["Ba", "6c", 0, 0, 0.2344], ["Tc", "3a", 0, 0, 0], ["O", "18h", 0.1559, 0.8441, 0.0738]], "relaxed_in": "r²SCAN", "starting_structure": "a calculated one from the Alexandria database"}, "ground_state": {"method": "r²SCAN", "program": "dft", "energy_above_hull_meV_per_atom": 51, "band_gap_eV": 0.0, "magnetic_order": "ferromagnetic"}, "notes_on_the_results": {"notes": ["Both edges belong to the majority spin.", "HSE06 can hold up moments and open a false gap in a compound of a 4d or 5d metal that is really a metal, as many ruthenates and molybdates are.", "The structure was relaxed as a metal's, since r²SCAN leaves it no gap.", "The remaining notes are on the crystal's structure and ground state.", "The Tc ions lie on a symmetry axis and, by a rough count from the net moment, may have their d level partly filled. Uniform strains that split it led to no clearly lower state, but no run started from a Jahn–Teller distortion that alternates from ion to ion. So r²SCAN could have missed a gap that needs such a distortion, or an order of the orbitals or charges."]}, "run_times": {"this_property": ["HSE06 single point with band energies, 4 runs (11 atoms, 100 k-points, spin-polarised): from 22 s (bands at 5 k-points) to 71 s (bands at 11 k-points) on 16 vCPUs, summing to 3.3 min."]}}